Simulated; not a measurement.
{"formula": "CrH2P3O10·2H2O", "space_group": "P2/c", "property": "Bader charges", "method": {"name": "r²SCAN+U+rVV10 (U = 1 eV on Cr), with Bader's analysis of the density", "program": "our DFT code", "known_error": "In our tests on over 100 crystals, our DFT code's and VASP's mean charges of an element differed by 0.01 e in the median, and by about 0.3 e at most, in perchlorates, where our DFT code's match a calculation with all the electrons."}, "notes": ["Sites are numbered by element in the order of the structure's list, and are given only where an element's atoms differ by 0.05 e or more.", "A Bader charge is not an oxidation state: in a salt it's usually smaller, and in an alloy it also counts how the atoms share the space.", "Our own script averages the atoms' charges, and gives any maximum of the density on a bond between two like atoms of a non-metal or metalloid to those atoms.", "The remaining notes are on the crystal's structure and ground state.", "In our tests on oxides, the gap in r²SCAN with a U missed measured ones by 0.5 eV on average, and was about as often too wide as too narrow.", "r²SCAN+U+rVV10 can choose the wrong magnetic order, or give one to a crystal that really has none."], "caution": "The crystal's structure or ground state is in some doubt; see the notes after the results.", "structure": {"cell": {"a": 7.821, "b": 4.896, "c": 11.789, "beta": 96.15}, "sites": [["Cr", "2a", 0, 0, 0], ["H", "4g", 0.2991, 0.0933, 0.3733], ["H", "4g", 0.4768, 0.0428, 0.8612], ["H", "4g", 0.5037, 0.3791, 0.3645], ["P", "2e", 0, 0.7533, 0.25], ["P", "4g", 0.2276, 0.4914, 0.0967], ["O", "4g", 0.0768, 0.0868, 0.8512], ["O", "4g", 0.1467, 0.3235, 0.5041], ["O", "4g", 0.145, 0.4426, 0.7142], ["O", "4g", 0.2026, 0.1908, 0.0751], ["O", "4g", 0.4104, 0.1229, 0.3464], ["O", "4g", 0.4209, 0.4446, 0.6243]], "relaxed_in": "r²SCAN+U+rVV10 (U = 1 eV on Cr)", "starting_structure": "a calculated one from the Materials Cloud three-dimensional crystals database, as copied in the data set Massive Atomic Diversity"}, "values": {"mean_charges_e": {"Cr": 2.0, "H": 0.65, "P": 3.89, "O": -1.47}, "charges_of_unlike_sites_e": {"H1": 0.64, "H2": 0.63, "H3": 0.68, "O1": -1.5, "O2": -1.5, "O3": -1.6, "O4": -1.49, "O5": -1.22, "O6": -1.48}, "mean_basin_volumes_Å3": {"Cr": 7.4, "H": 1.8, "P": 2.8, "O": 16.4}}, "ground_state": {"method": "r²SCAN+U+rVV10", "program": "our DFT code", "energy_above_hull_meV_per_atom": 9, "magnetic_order": "ferromagnetic", "kind_of_order_is_decided_in_this_method": false}, "notes_on_the_results": {"notes": ["The remaining notes are on the crystal's structure and ground state.", "The magnetic order is undecided, since the lowest states are too close to rank with confidence.", "The gap depends on the order: in r²SCAN+U+rVV10 and on the same k-points, another state, with opposed spins and no net moment, has a gap that is 0.06 eV wider."]}, "run_times": {"this_property": ["Our DFT code, r²SCAN+U+rVV10 single point with Bader charges (44 atoms, 96 k-points, spin-polarised): 75 s on 16 vCPUs (AMD EPYC)."]}}